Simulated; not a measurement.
{"formula": "MgHgSe2", "space_group": "Pmn2_1", "property": "Seebeck coefficient against doping and temperature", "of": {"carriers": "electrons"}, "method": {"name": "Boltzmann equation at a constant relaxation time, on HSE06's bands with spin–orbit coupling, as our own script fitted them to its levels and r²SCAN's", "program": "The DFT code and BoltzTraP2 26.3.1", "known_error": "In our tests on 16 doped crystals with gaps under 1 eV in r²SCAN, it missed 66 measured coefficients by 20 μV/K in the median, and nine in ten by under 70."}, "notes": ["BoltzTraP2 interpolated the bands from 177 k-points that symmetry leaves distinct, and misses further points near the edges by about 1 meV.", "Each mass is that of one parabolic band with as many electrons and the same conductivity or Seebeck coefficient.", "The values without an axis are for grains of all orientations side by side.", "While one sign of carrier conducts, the coefficient depends on how the relaxation time changes with energy, and not on its length. The second set of values has scattering in proportion to the density of states, which in doped crystals missed measurements by more, nearly always falling short, and sometimes had the wrong sign.", "The highest power factor is sought among the dopings of 10¹⁷ to 10²¹ per cm³ that give the coefficient the carriers' own sign, and leave the Fermi level within 0.5 eV of the gap.", "Doping only moves the Fermi level in the static crystal's bands, which is crude at 10²¹ per cm³. Phonon drag and polarons are left out, and whether the crystal can be so doped or so heated isn't calculated.", "The remaining notes are on the crystal's structure and ground state.", "Without spin–orbit coupling, a narrow gap in r²SCAN+rVV10 of a compound of Sb, Te, Hg or Tl can be too wide as well as too narrow."], "caution": "Some of these results are doubtful; see the notes after them.", "values": {"net_doping_per_cm3": [1e+18, 1e+19, 1e+20, 1e+21], "seebeck_coefficient_microvolt_per_K": {"300 K": [-244, -87, -24, null], "600 K": [-333, -154, -49, null], "900 K": [-390, -203, -72, null]}, "seebeck_coefficient_with_scattering_by_density_of_states_microvolt_per_K": {"300 K": [-195, -52, -6, null], "600 K": [-278, -103, -13, null], "900 K": [-329, -144, -23, null]}, "seebeck_coefficient_by_axis_microvolt_per_K": {"a": {"300 K": [-243, -86, -24, null], "600 K": [-332, -153, -49, null], "900 K": [-389, -202, -73, null]}, "b": {"300 K": [-245, -88, -25, null], "600 K": [-335, -155, -49, null], "900 K": [-392, -205, -73, null]}, "c": {"300 K": [-244, -87, -24, null], "600 K": [-333, -154, -47, null], "900 K": [-389, -202, -70, null]}}, "conductivity_over_relaxation_time_1e18_per_ohm_m_s": {"300 K": [0.19, 1.8, 12, null], "600 K": [0.18, 1.7, 12, null], "900 K": [0.16, 1.6, 12, null]}, "conductivity_over_relaxation_time_by_axis_1e18_per_ohm_m_s": {"a": {"300 K": [0.23, 2.1, 15, null], "600 K": [0.21, 2.0, 14, null], "900 K": [0.2, 1.9, 14, null]}, "b": {"300 K": [0.18, 1.7, 12, null], "600 K": [0.17, 1.6, 12, null], "900 K": [0.15, 1.5, 11, null]}, "c": {"300 K": [0.17, 1.5, 11, null], "600 K": [0.15, 1.5, 10, null], "900 K": [0.14, 1.4, 10, null]}}, "undoped_seebeck_coefficient_microvolt_per_K": {"900 K": -513}, "undoped_seebeck_coefficient_with_scattering_by_density_of_states_microvolt_per_K": {"900 K": -720}, "undoped_seebeck_coefficient_by_axis_microvolt_per_K": {"a": {"900 K": -367}, "b": {"900 K": -712}, "c": {"900 K": -545}}, "undoped_conductivity_over_relaxation_time_1e18_per_ohm_m_s": {"900 K": 0.0016}, "undoped_conductivity_over_relaxation_time_by_axis_1e18_per_ohm_m_s": {"a": {"900 K": 0.0022}, "b": {"900 K": 0.0013}, "c": {"900 K": 0.0014}}, "undoped_carriers_of_each_sign_per_cm3": {"900 K": 8300000000000000.0}, "fermi_level_above_the_conduction_band_bottom_eV": {"300 K": [0.0, 0.11, 0.44, null], "600 K": [-0.07, 0.09, 0.43, null], "900 K": [-0.16, 0.05, 0.41, null]}, "conductivity_mass_in_electron_masses": {"300 K": [0.15, 0.16, 0.23, null], "600 K": [0.16, 0.17, 0.23, null], "900 K": [0.17, 0.18, 0.24, null]}, "seebeck_mass_in_electron_masses": {"300 K": [0.14, 0.14, 0.17, null], "600 K": [0.14, 0.15, 0.18, null], "900 K": [0.15, 0.15, 0.18, null]}, "highest_power_factor_over_relaxation_time_1e10_W_per_m_K2_s": {"300 K": 1.5, "600 K": 4.0, "900 K": 7.2}, "doping_at_that_power_factor_per_cm3": {"300 K": 4e+18, "600 K": 1e+19, "900 K": 3e+19}, "seebeck_coefficient_at_that_power_factor_microvolt_per_K": {"300 K": -136, "600 K": -134, "900 K": -135}, "gap_of_these_bands_eV": 1.28}, "structure": {"cell": {"a": 4.292, "b": 7.333, "c": 6.979}, "sites": [["Mg", "2a", 0, 0.0803, 0], ["Hg", "2a", 0, 0.4085, 0.4966], ["Se", "2a", 0, 0.0663, 0.3677], ["Se", "2a", 0, 0.4105, 0.8789]], "relaxed_in": "r²SCAN+rVV10", "starting_structure": "a calculated one from the Alexandria database"}, "ground_state": {"method": "r²SCAN+rVV10", "program": "dft", "energy_above_hull_meV_per_atom": 35, "magnetic_order": "none"}, "notes_on_the_results": {"notes": ["The bands are r²SCAN's, corrected by a fit to HSE06's own levels at 39 k-points. Near the edges the fit misses a point that is left out of it by about 4 meV, on average.", "The bands have a gap of 1.28 eV, against a gap of 0.84 eV in r²SCAN with spin–orbit coupling.", "Within 0.3 eV of their bottom, the conduction bands have minima at Γ (one valley).", "The undoped values hang on the gap, and the coefficient above all on the assumption that electrons and holes have the same relaxation time. At 900 K they hold only for a perfect crystal, since a real one's defects can outnumber so few carriers. At 300 and 600 K the gap is too wide for the sums to give them.", "A null Seebeck coefficient at one doping is where the Fermi level would lie over 0.5 eV beyond the gap, which wasn't calculated."]}, "run_times": {"this_property": ["r²SCAN single point, 2 runs (8 atoms): 12 s (54 k-points) and 18 s (168 k-points) on 4 vCPUs (AMD EPYC).", "r²SCAN single point with band energies (8 atoms, 108 k-points, bands at 135 k-points): 16 s on 16 vCPUs (AMD EPYC).", "r²SCAN single point with band energies (8 atoms, 108 k-points, bands at 4 k-points): 14 s on 4 vCPUs (AMD EPYC).", "r²SCAN+SOC single point with band energies, 5 runs (8 atoms, 90 k-points): from 13 s (bands at 33 k-points) to 98 s (bands at 69 k-points) on 16 vCPUs, summing to 2.9 min.", "Gaussian-process model of a hybrid's correction to the bands, 3 runs: 1 to 2 s each on 4 vCPUs (AMD EPYC), summing to 4 s.", "HSE06+SOC single point with band energies, 2 runs (8 atoms, 16 k-points, light settings): 2.5 min (bands at 12 k-points) and 2.5 min (bands at 18 k-points) on 16 vCPUs (Intel Xeon).", "BoltzTraP2, band interpolation and Boltzmann transport (8 atoms, 12 bands, 177 irreducible k-points): 8 s on 4 vCPUs (AMD EPYC).", "BoltzTraP2, band interpolation and search for valleys (8 atoms, 12 bands, 177 irreducible k-points): 6 s on 4 vCPUs (AMD EPYC).", "Together these used 2.3 vCPU-hours."]}}